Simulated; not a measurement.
{"material": "amorphous SiO₂/largely crystalline HfO₂ with an oxide layer of 75% Dy and 25% Rb", "family": "dipole layers between amorphous silica and largely crystalline hafnia", "design": {"dopant": "Rb", "codopant": "Dy", "share": 75}, "added_cations_1e14_per_cm2": {"Dy": 5.44, "Rb": 1.81}, "method": "Learned potentials made this structure. NEP89 quenched the two films, and PET-MAD relaxed them, and then, with every mass set to 25 u, melted the middle of the stack at 5000 K, held it at 3200 K for 4.5 ps, cooled it to 1400 K in 9 ps and then to 100 K, and relaxed it. r²SCAN in our DFT code at 500 eV (PAW, Γ point, dipole correction) then relaxed it for up to 12 steps, towards 0.12 eV/Å. Atoms tagged 0 stayed where the potentials put them, and those tagged 2 moved as one body. The undoped stacks' and crystalline oxides' values were calculated beforehand in our DFT code, with the same PAW files. A threshold shift is the vacuum step of a blank, which is the same stack with a layer of HfO₂, less this stack's. The learned potential is poor for open 4f shells, so it melted Y in place of Dy, and only the DFT relaxation tells the two apart. There Dy is trivalent, with its 4f electrons held in the core, so their levels are left out of the gap.", "check_against_measurements": "This method missed its check: for six elements, differences between mean shifts were 0.32 V off, where 0.25 was allowed and predicting no change gives 0.44. That supports a large change's direction, and not its size. The other quantities are unchecked. Measured with Dy alone, in other stacks: about −0.25 V from a 1 nm cap, of which an unknown share reached the interface (Van Elshocht et al., Journal of Vacuum Science and Technology B 27, 209, 2009). No measured shift was compared for Rb.", "limits": "There is no silicon channel, gate metal or fixed charge, and the layer was put at the interface by hand. The potentials have no explicit long-range electrostatics. PET-MAD's energies favour large dipoles more than r²SCAN's do, so it probably exaggerates differences between layers. The slab's free faces can set its gap. The melt's height is fixed by an assumed volume for each oxide, which the added thickness mostly repeats.", "note": "This is one small glass. Its step scatters from glass to glass by 0.6 to 1.2 V, depending on the layer, so only the mean of many is a prediction. A state's shares are as our DFT code divides it among the atoms, and another division would give other shares.", "caution": "Some of these results are doubtful; see the notes after them.", "zero_of_the_shifts": "The blank only adds HfO₂ to HfO₂, which should shift nothing, yet its vacuum step lies 0.26 ± 0.05 V from that of the stack with no layer, for an unknown cause. So the zero of these shifts is unsure by about that much, and those from the blank were mostly more negative than the measured ones.", "threshold_shift_of_all_cells_V": {"mean": -0.789, "standard_error": 0.092, "cells": 127, "mean_from_the_stack_with_no_layer": -0.521}, "r2SCAN": {"vacuum_step_hafnia_less_silica_eV": -1.1, "slab_gap_eV": 3.961, "highest_filled_state_shares": {"Si": 0.01, "O": 0.95, "Hf": 0.03, "Dy": 0.01, "Rb": 0.0}, "lowest_empty_state_shares": {"Si": 0.0, "O": 0.4, "Hf": 0.58, "Dy": 0.02, "Rb": 0.0}, "threshold_shift_V": -0.293, "largest_force_left_eV_per_angstrom": 0.22, "dopants": {"Dy": {"effective_coordination_number": 5.91, "oxygen_bond_angstrom": 2.305, "share_of_its_oxygens_on_Si": 0.38, "share_of_its_oxygens_on_Hf": 0.72}, "Rb": {"effective_coordination_number": 6.73, "oxygen_bond_angstrom": 3.011, "share_of_its_oxygens_on_Si": 0.64, "share_of_its_oxygens_on_Hf": 0.5}}, "Si_O_Si_bridges": 43, "oxygens_on_one_Si": 10, "O_O_bonds": 0}, "structure_from_the_learned_potentials": {"cell_angstrom": [10.5, 10.5, 29.0], "elements": "Si O O O O O O O O O Si Si O Si O O O O O Si O O Si Si Si O O Si O O O O O Si Si Si Si O O O Si O Si O O Si O Si O O O O O O O Si Si O O Si O Si Si O O Si O O O O O Si Hf Hf O Hf Hf O O O Hf O Hf O O O O O O O O O O O Hf Hf O O O O O O O O O O O Hf O O O Hf O Hf Hf O Hf O O Hf O Hf Hf O O Hf O O Hf O O Hf Hf O Hf O O O Hf O Hf O O Hf Dy O O Rb O Rb Dy O O O Dy Dy O Dy O Dy O O", "tags": "010010000000111110100001100110100011110101010110101010110010011000011110111212122212222222211122112221121221121212111212122211122111212111121221111111111111111111", "positions_angstrom": [[1.001, 0.464, 6.216], [0.821, 9.31, 10.005], [0.733, 9.462, 5.59], [10.414, 1.648, 5.875], [3.16, 3.165, 11.949], [9.079, 9.995, 8.554], [3.467, 5.588, 7.428], [7.79, 6.24, 5.228], [2.524, 7.428, 5.603], [0.857, 7.606, 7.541], [3.625, 1.691, 6.68], [9.263, 5.832, 5.811], [3.395, 3.658, 14.886], [3.586, 10.156, 11.7], [4.842, 5.534, 13.276], [7.11, 4.185, 13.092], [6.822, 6.436, 11.823], [1.061, 4.887, 7.778], [2.172, 0.557, 11.733], [0.24, 6.236, 8.171], [2.949, 3.075, 7.167], [9.174, 3.035, 7.908], [0.988, 7.881, 5.939], [6.047, 5.008, 12.236], [9.553, 5.064, 10.544], [4.939, 6.402, 5.28], [7.831, 2.153, 5.85], [9.551, 2.297, 10.879], [10.464, 6.219, 9.775], [4.55, 7.909, 7.36], [4.776, 2.142, 9.923], [6.599, 3.22, 7.908], [0.977, 0.293, 7.822], [2.572, 4.368, 8.041], [4.22, 5.074, 14.782], [0.05, 10.42, 9.094], [1.251, 9.628, 11.544], [7.516, 8.887, 10.392], [10.41, 6.859, 5.218], [5.785, 8.584, 12.312], [3.802, 6.824, 6.395], [8.065, 2.334, 10.146], [9.294, 2.764, 6.284], [8.166, 4.823, 9.654], [5.089, 1.95, 6.012], [6.434, 7.824, 11.014], [3.016, 4.152, 9.572], [7.906, 3.385, 8.885], [10.361, 3.64, 10.415], [3.947, 0.714, 7.913], [4.449, 10.157, 10.324], [9.305, 6.053, 7.435], [10.362, 1.081, 10.196], [6.349, 5.993, 7.39], [9.48, 5.336, 12.109], [4.028, 3.409, 10.638], [7.565, 9.588, 8.884], [6.233, 4.165, 5.453], [2.681, 8.764, 11.804], [6.339, 5.727, 5.783], [6.504, 0.295, 8.658], [4.964, 0.717, 9.181], [5.875, 9.882, 13.389], [2.498, 0.951, 5.768], [7.126, 8.416, 7.865], [6.422, 2.822, 6.321], [9.533, 4.225, 5.559], [0.106, 9.466, 12.601], [5.599, 7.312, 9.71], [5.304, 4.394, 10.955], [4.418, 0.095, 13.015], [5.906, 7.376, 8.095], [1.802, 3.218, 19.334], [8.852, 4.591, 19.384], [1.004, 0.189, 17.484], [8.826, 7.06, 23.353], [5.378, 8.854, 19.512], [1.822, 8.315, 21.768], [4.26, 7.128, 19.032], [1.826, 0.34, 21.963], [3.575, 9.727, 22.252], [5.325, 8.315, 21.77], [9.069, 4.17, 13.859], [0.078, 5.911, 23.776], [3.575, 3.104, 23.724], [8.825, 5.588, 21.967], [0.075, 8.35, 23.725], [5.324, 3.064, 21.767], [7.071, 3.103, 23.723], [7.074, 8.353, 23.728], [3.576, 0.664, 23.777], [3.581, 9.726, 20.097], [3.475, 4.42, 20.162], [9.512, 6.472, 18.937], [3.575, 4.476, 22.252], [0.075, 9.725, 22.255], [3.014, 6.095, 15.205], [8.559, 5.812, 14.907], [0.076, 3.102, 23.721], [7.074, 0.663, 23.782], [1.826, 3.065, 21.767], [1.161, 3.114, 17.2], [2.142, 5.252, 18.111], [3.576, 5.913, 23.779], [5.735, 9.563, 17.746], [8.824, 8.315, 21.77], [5.327, 0.339, 21.963], [1.614, 10.255, 19.31], [6.98, 7.332, 16.56], [5.324, 5.59, 21.964], [5.395, 3.762, 17.898], [7.075, 9.726, 22.257], [7.131, 0.316, 13.189], [1.827, 7.06, 23.35], [5.103, 2.844, 19.609], [0.242, 4.417, 20.158], [10.378, 1.643, 16.634], [8.824, 0.339, 21.968], [0.622, 1.596, 19.69], [5.326, 1.81, 23.351], [8.852, 8.637, 17.694], [8.825, 1.811, 23.352], [5.325, 7.06, 23.353], [7.074, 5.914, 23.777], [6.7, 1.77, 19.122], [8.991, 6.684, 16.808], [7.276, 9.75, 20.153], [0.076, 0.663, 23.778], [1.826, 1.812, 23.35], [6.875, 7.337, 19.406], [10.243, 9.694, 20.104], [2.435, 6.584, 19.503], [7.074, 4.476, 22.252], [3.354, 1.913, 19.247], [0.076, 4.476, 22.251], [8.388, 0.7, 16.803], [7.022, 4.428, 20.143], [0.351, 6.338, 16.268], [8.683, 8.173, 19.643], [1.828, 5.59, 21.96], [1.608, 4.877, 16.093], [3.571, 8.354, 23.722], [8.824, 3.065, 21.768], [7.338, 9.433, 16.508], [6.772, 6.994, 14.448], [5.522, 5.391, 15.678], [0.677, 4.122, 14.326], [1.892, 6.068, 12.186], [8.874, 2.893, 15.43], [2.121, 8.722, 15.861], [5.848, 5.895, 17.937], [9.57, 2.219, 12.5], [5.824, 9.164, 14.843], [9.1, 2.826, 18.387], [7.302, 2.804, 17.089], [9.216, 0.122, 13.772], [7.978, 5.015, 17.545], [8.778, 1.116, 19.769], [8.471, 8.816, 14.9], [1.946, 2.47, 13.587], [1.645, 8.202, 18.839], [0.531, 1.112, 14.841]]}, "structure_after_r2SCAN": {"cell_angstrom": [10.5, 10.5, 29.0], "elements": "Si O O O O O O O O O Si Si O Si O O O O O Si O O Si Si Si O O Si O O O O O Si Si Si Si O O O Si O Si O O Si O Si O O O O O O O Si Si O O Si O Si Si O O Si O O O O O Si Hf Hf O Hf Hf O O O Hf O Hf O O O O O O O O O O O Hf Hf O O O O O O O O O O O Hf O O O Hf O Hf Hf O Hf O O Hf O Hf Hf O O Hf O O Hf O O Hf Hf O Hf O O O Hf O Hf O O Hf Dy O O Rb O Rb Dy O O O Dy Dy O Dy O Dy O O", "tags": "010010000000111110100001100110100011110101010110101010110010011000011110111212122212222222211122112221121221121212111212122211122111212111121221111111111111111111", "positions_angstrom": [[1.001, 0.464, 6.216], [0.788, 9.296, 10.016], [0.733, 9.462, 5.59], [10.414, 1.648, 5.875], [3.306, 3.151, 11.901], [9.079, 9.995, 8.554], [3.467, 5.588, 7.428], [7.79, 6.24, 5.228], [2.524, 7.428, 5.603], [0.857, 7.606, 7.541], [3.625, 1.691, 6.68], [9.263, 5.832, 5.811], [3.507, 3.593, 14.733], [3.557, 10.115, 11.672], [4.958, 5.451, 13.074], [7.227, 4.088, 12.795], [6.918, 6.426, 11.702], [1.061, 4.887, 7.778], [2.188, 0.571, 11.657], [0.24, 6.236, 8.171], [2.949, 3.075, 7.167], [9.174, 3.035, 7.908], [0.988, 7.881, 5.939], [6.16, 4.962, 12.026], [9.579, 5.086, 10.477], [4.939, 6.402, 5.28], [7.831, 2.153, 5.85], [9.614, 2.314, 10.774], [10.476, 6.266, 9.755], [4.55, 7.909, 7.36], [4.82, 2.122, 9.878], [6.599, 3.22, 7.908], [0.977, 0.293, 7.822], [2.572, 4.368, 8.041], [4.363, 4.984, 14.568], [0.054, 10.398, 9.079], [1.193, 9.674, 11.554], [7.546, 8.898, 10.378], [10.41, 6.859, 5.218], [5.854, 8.561, 12.293], [3.802, 6.824, 6.395], [8.093, 2.331, 10.127], [9.294, 2.764, 6.284], [8.174, 4.833, 9.627], [5.089, 1.95, 6.012], [6.473, 7.831, 10.979], [3.018, 4.14, 9.561], [7.906, 3.385, 8.885], [10.39, 3.671, 10.306], [3.947, 0.714, 7.913], [4.444, 10.123, 10.311], [9.305, 6.053, 7.435], [10.43, 1.116, 10.108], [6.349, 5.993, 7.39], [9.565, 5.369, 12.025], [4.102, 3.407, 10.56], [7.565, 9.588, 8.884], [6.233, 4.165, 5.453], [2.605, 8.761, 11.821], [6.339, 5.727, 5.783], [6.504, 0.295, 8.658], [4.965, 0.688, 9.173], [5.858, 9.844, 13.406], [2.498, 0.951, 5.768], [7.126, 8.416, 7.865], [6.422, 2.822, 6.321], [9.533, 4.225, 5.559], [0.05, 9.668, 12.614], [5.589, 7.339, 9.701], [5.382, 4.418, 10.732], [4.372, -0.003, 13.01], [5.906, 7.376, 8.095], [2.116, 3.034, 18.948], [9.13, 4.326, 18.998], [1.585, -0.076, 17.047], [9.146, 6.644, 22.948], [5.727, 8.514, 19.147], [2.142, 7.898, 21.363], [4.563, 6.841, 18.654], [2.146, -0.077, 21.558], [3.895, 9.31, 21.847], [5.645, 7.898, 21.365], [9.166, 4.07, 13.644], [0.398, 5.494, 23.371], [3.895, 2.687, 23.318], [9.145, 5.171, 21.562], [0.395, 7.934, 23.32], [5.644, 2.647, 21.362], [7.391, 2.686, 23.318], [7.394, 7.936, 23.323], [3.896, 0.247, 23.372], [3.897, 9.316, 19.754], [3.867, 3.919, 19.752], [9.819, 6.2, 18.616], [3.895, 4.059, 21.847], [0.395, 9.309, 21.85], [3.165, 6.026, 14.961], [8.66, 5.717, 14.654], [0.396, 2.686, 23.316], [7.394, 0.247, 23.376], [2.146, 2.649, 21.362], [1.494, 2.958, 16.908], [2.329, 5.106, 17.933], [3.896, 5.496, 23.374], [5.97, 9.46, 17.506], [9.144, 7.898, 21.365], [5.647, -0.078, 21.558], [2.064, 10.109, 18.915], [7.169, 7.159, 16.342], [5.644, 5.173, 21.558], [5.628, 3.358, 17.542], [7.395, 9.309, 21.852], [7.009, 0.415, 13.304], [2.147, 6.643, 22.945], [5.315, 2.381, 19.206], [0.495, 4.004, 19.778], [10.796, 1.343, 16.647], [9.144, -0.078, 21.562], [0.828, 1.324, 19.04], [5.646, 1.394, 22.945], [9.151, 8.409, 17.313], [9.145, 1.394, 22.947], [5.645, 6.644, 22.948], [7.394, 5.497, 23.372], [7.01, 1.428, 18.796], [9.164, 6.448, 16.493], [7.62, 9.44, 19.778], [0.396, 0.246, 23.372], [2.146, 1.396, 22.945], [7.22, 7.039, 19.03], [10.614, 9.407, 19.727], [2.703, 6.597, 19.182], [7.394, 4.06, 21.847], [3.508, 1.438, 18.879], [0.396, 4.059, 21.846], [8.753, 0.43, 16.412], [7.329, 4.088, 19.745], [0.542, 6.236, 15.97], [9.044, 7.937, 19.247], [2.148, 5.174, 21.555], [1.811, 4.79, 15.868], [3.891, 7.937, 23.317], [9.144, 2.648, 21.363], [7.531, 9.221, 16.252], [6.875, 6.958, 14.202], [5.661, 5.264, 15.465], [0.769, 4.04, 14.173], [2.002, 5.974, 12.01], [8.764, 2.61, 14.931], [2.171, 8.611, 15.185], [6.106, 5.536, 17.663], [9.668, 2.23, 12.379], [5.803, 9.022, 14.792], [9.362, 2.556, 17.99], [7.556, 2.492, 16.734], [9.155, 0.389, 13.852], [8.222, 4.73, 17.193], [9.039, 0.872, 19.48], [8.386, 8.728, 14.505], [2.046, 2.385, 13.492], [1.98, 8.084, 18.335], [0.705, 1.095, 14.737]]}, "notes_on_the_results": {"known_limit": "Where our DFT code holds a lanthanide's 4f shell in the core, it uses pslibrary's PAW files with an added f projector. That projector was set by agreement with VASP, so a repeat in VASP isn't wholly independent. "}, "run_times": ["melt and quench of 2 cells with the learned potential PET-MAD, 64 runs (162 atoms): 2,013 to 7,165 s each on 4 vCPUs (AMD EPYC, Intel Xeon).", "r²SCAN relaxation in our DFT code, 127 runs (162 atoms): 134 to 1,082 s each on 16 vCPUs (AMD EPYC, Intel Xeon).", "HSE06 single point in our DFT code, 4 runs (162 atoms): 441 to 840 s each on 16 vCPUs (AMD EPYC, Intel Xeon)."]}